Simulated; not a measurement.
{"formula": "Y2GeCl8", "space_group": "C2/m", "property": "band gap", "method": {"name": "HSE06, without phonons or spin–orbit coupling, but for the values that name the coupling", "program": "dft", "known_error": "In our tests on 31 oxides and halides of Zn, Cd, Ga, In, Ge, Sn or Sb, HSE06's gap was nearly always narrower than the measured one, by 0.55 eV on average."}, "notes": ["HSE06's band edges were sought on its k-mesh, at points where the ground state's bands lie at or near their edges, and where its own levels pointed to a narrower gap. So a place that symmetry doesn't fix is usually taken from those bands, and is only rough.", "Coordinates of k are in the reciprocal axes of the conventional cell."], "structure": {"cell": {"a": 20.082, "b": 3.813, "c": 7.152, "beta": 93.08}, "sites": [["Y", "4i", 0.3414, 0, 0.6695], ["Ge", "2a", 0, 0, 0], ["Cl", "4i", 0.111, 0, 0.5399], ["Cl", "4i", 0.1341, 0, 0.0448], ["Cl", "4i", 0.2596, 0, 0.3148], ["Cl", "4i", 0.4832, 0, 0.747]], "relaxed_in": "r²SCAN+rVV10", "starting_structure": "a calculated one from the Alexandria database"}, "values": {"band_gap_eV": 3.8, "gap_type": "indirect", "valence_top_at": "near k = (0.94, 0.24, −0.49)", "conduction_bottom_at": "Γ", "least_direct_gap_eV": 4.07, "least_direct_gap_at": "near k = (0.58, 0, 0.11)", "band_gap_with_spin_orbit_eV": 3.79}, "ground_state": {"method": "r²SCAN+rVV10", "program": "dft", "energy_above_hull_meV_per_atom": 47, "band_gap_eV": 3.1, "magnetic_order": "none"}, "notes_on_the_results": {"notes": ["The gap with spin–orbit coupling is HSE06's, less the 0.01 eV that the coupling takes from the gap in r²SCAN on this structure."]}, "run_times": {"this_property": ["HSE06 single point with band energies (11 atoms, 25 k-points, bands at 7 k-points): 19 s on 16 vCPUs (Intel Xeon).", "r²SCAN single point, 2 runs (11 atoms): 7 s (36 k-points) and 29 s (144 k-points) on 4 vCPUs (Intel Xeon).", "r²SCAN single point with band energies (11 atoms, 36 k-points, bands at 99 k-points): 3 s on 16 vCPUs (AMD EPYC).", "r²SCAN single point with band energies, 2 runs (11 atoms, 36 k-points): 13 s (bands at 15 k-points) and 21 s (bands at 44 k-points) on 4 vCPUs (Intel Xeon).", "r²SCAN+SOC single point with band energies (11 atoms, 36 k-points, with a search for the band edges over many further k-points): 21 s on 16 vCPUs (Intel Xeon).", "Together these used 16 vCPU-minutes.", "Of these, the runs added for a study of the band edges with spin–orbit coupling (methods run: r²SCAN, r²SCAN+SOC) used 11 vCPU-minutes.", "A calculation may also rest on runs that weren't added for it."]}}